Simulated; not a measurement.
{"formula": "C17H12BrNO", "space_group": "P-1", "property": "Bader charges", "method": {"name": "r²SCAN+rVV10, with Bader's analysis of the density", "program": "our DFT code", "known_error": "In our tests on over 100 crystals, our DFT code's and VASP's mean charges of an element differed by 0.01 e in the median, and by about 0.3 e at most, in perchlorates, where our DFT code's match a calculation with all the electrons."}, "notes": ["Sites are numbered by element in the order of the structure's list, and are given only where an element's atoms differ by 0.05 e or more.", "A Bader charge is not an oxidation state: in a salt it's usually smaller, and in an alloy it also counts how the atoms share the space.", "Our own script averages the atoms' charges, and gives any maximum of the density on a bond between two like atoms of a non-metal or metalloid to those atoms.", "The remaining notes are on the crystal's structure and ground state.", "In a crystal of molecules, the gap in r²SCAN+rVV10 was typically 35 to 45% narrower than by G₀W₀ in our tests."], "values": {"mean_charges_e": {"C": 0.08, "H": 0.11, "O": -1.24, "N": -1.32, "Br": -0.11}, "charges_of_unlike_sites_e": {"C1": -0.01, "C2": -0.03, "C3": -0.04, "C4": 1.5, "C5": -0.05, "C6": -0.04, "C7": -0.05, "C8": -0.01, "C9": -0.02, "C10": -0.05, "C11": 0.0, "C12": -0.05, "C13": 0.37, "C14": -0.03, "C15": 0.01, "C16": -0.02, "C17": -0.13, "H1": 0.11, "H2": 0.06, "H3": 0.08, "H4": 0.08, "H5": 0.09, "H6": 0.06, "H7": 0.07, "H8": 0.1, "H9": 0.06, "H10": 0.06, "H11": 0.46, "H12": 0.07}, "mean_basin_volumes_Å3": {"C": 10.2, "H": 5.8, "O": 18.4, "N": 14.6, "Br": 38.5}}, "structure": {"cell": {"a": 5.576, "b": 7.186, "c": 16.148, "alpha": 89.86, "beta": 84.26, "gamma": 84.45}, "sites": [["C", "2i", -0.001, 0.201, 0.2256], ["C", "2i", 0.0234, 0.8077, 0.8605], ["C", "2i", 0.0525, 0.2222, 0.3964], ["C", "2i", 0.1142, 0.2442, 0.9923], ["C", "2i", 0.1464, 0.8583, 0.6314], ["C", "2i", 0.1494, 0.2565, 0.0822], ["C", "2i", 0.1728, 0.8683, 0.7148], ["C", "2i", 0.1699, 0.321, 0.8059], ["C", "2i", 0.2014, 0.281, 0.2536], ["C", "2i", 0.223, 0.2904, 0.34], ["C", "2i", 0.2177, 0.3343, 0.72], ["C", "2i", 0.3508, 0.335, 0.1103], ["C", "2i", 0.3515, 0.244, 0.8529], ["C", "2i", 0.3739, 0.3483, 0.1937], ["C", "2i", 0.3743, 0.8087, 0.2724], ["C", "2i", 0.4218, 0.821, 0.1868], ["C", "2i", 0.4442, 0.2696, 0.6819], ["H", "2i", -0.0055, 0.373, 0.8359], ["H", "2i", 0.0705, 0.2299, 0.4625], ["H", "2i", 0.0789, 0.3966, 0.6834], ["H", "2i", 0.1769, 0.868, 0.8822], ["H", "2i", 0.1988, 0.8606, 0.3027], ["H", "2i", 0.2784, 0.914, 0.5865], ["H", "2i", 0.3256, 0.9295, 0.7363], ["H", "2i", 0.2803, 0.8783, 0.1499], ["H", "2i", 0.3764, 0.3524, 0.3608], ["H", "2i", 0.4858, 0.3901, 0.0663], ["H", "2i", 0.4824, 0.2215, 0.9665], ["H", "2i", 0.526, 0.4112, 0.2148], ["O", "2i", 0.087, 0.7602, 0.0324], ["N", "2i", 0.3242, 0.2377, 0.9401], ["Br", "2i", 0.5085, 0.2882, 0.5645]], "relaxed_in": "r²SCAN+rVV10", "starting_structure": "a measured one from the Crystallography Open Database"}, "ground_state": {"method": "r²SCAN+rVV10", "program": "our DFT code", "energy_above_hull_meV_per_atom": 212, "magnetic_order": "none"}, "notes_on_the_results": {"notes": ["The remaining notes are on the crystal's structure and ground state.", "Its volume ends 7% smaller and its cell's b ends 6% shorter than in the measured structure from which it began. The calculation leaves out thermal and zero-point expansion."]}, "run_times": {"this_property": ["Our DFT code, r²SCAN+rVV10 single point with Bader charges (64 atoms, 72 k-points): 51 s on 16 vCPUs (AMD EPYC)."]}}